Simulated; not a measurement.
{"formula": "Mg4In4Sn5", "space_group": "I4/m", "property": "plasma frequency and Fermi velocity", "method": {"name": "r²SCAN", "program": "The DFT code and BoltzTraP2 26.3.1", "known_error": "In our tests on 28 metals, its plasma frequencies missed the measured ones by 13% in the median and were mostly too high, most of all in the magnets Fe and FeSn, at 1.7 and 2.6 times the measured."}, "notes": ["BoltzTraP2 interpolated the bands from 16271 irreducible k-points. The sums over the Fermi surface are at 300 K, without spin–orbit coupling. The plasma frequency is Drude's, unscreened. All electrons are taken to have one mean free path λ, which isn't calculated. Correlations that make electrons heavier are left out.", "The remaining notes are on the crystal's structure and ground state.", "r²SCAN puts grey tin, the reference for Sn, about 0.1 eV per atom too far below white tin, the metal (against the real difference in Mehl et al., arXiv:2010.07168). So a metal's formation energy can be about 0.1 eV too high for each Sn atom, as our fit to measured intermetallics also finds, with a wide scatter. That changes its energy above the hull only where elemental Sn is a competing phase."], "values": {"plasma_frequency_eV": 6.2, "rms_fermi_velocity_1e5_m_per_s": 9.12, "resistivity_times_mean_free_path_1e-16_ohm_m2": 12.4, "lowest_plasma_frequency_eV": 6.02, "highest_plasma_frequency_eV": 6.55, "resistivity_times_mean_free_path_along_best_axis_1e-16_ohm_m2": 11.4, "resistivity_times_mean_free_path_along_worst_axis_1e-16_ohm_m2": 13.0}, "structure": {"cell": {"a": 11.868, "c": 4.547}, "sites": [["Mg", "8h", 0.1453, 0.2264, 0], ["In", "8h", 0.0862, 0.6123, 0], ["Sn", "2a", 0, 0, 0], ["Sn", "8h", 0.2988, 0.4479, 0]], "relaxed_in": "r²SCAN", "starting_structure": "a calculated one from the Alexandria database"}, "ground_state": {"method": "r²SCAN", "program": "dft", "energy_above_hull_meV_per_atom": 120, "magnetic_order": "none"}, "notes_on_the_results": {"notes": ["The plasma frequency is 6.02 eV in the ab plane and 6.55 along c, with a root mean square of 6.20. On their own k-mesh, these sums have 0.44 states per eV and atom at the Fermi level.", "The resistivity times λ is 13.0 × 10⁻¹⁶ Ω m² in the ab plane and 11.4 along c, with a harmonic mean of 12.4."]}, "run_times": {"this_property": ["r²SCAN single point with band energies, 23 runs (13 atoms, 160 k-points): from 8 s (bands at 50 k-points) to 1.9 min (bands at 1,742 k-points) on 16 vCPUs, summing to 19 min.", "BoltzTraP2, band interpolation and Boltzmann transport, 5 runs (13 atoms): from 6 s (7 bands, 50 irreducible k-points) to 28 s (8 bands, 1,898 irreducible k-points) on 4 vCPUs (Intel Xeon), summing to 65 s.", "BoltzTraP2, band interpolation and Boltzmann transport, 2 runs (13 atoms, 8 bands): 1.9 min (5,226 irreducible k-points) and 18 min (16,271 irreducible k-points) on 32 vCPUs.", "Together these used 16 vCPU-hours."]}}